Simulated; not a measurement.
{"formula": "C16H12F3NO2", "space_group": "P-1", "property": "Bader charges", "method": {"name": "r²SCAN+rVV10, with Bader's analysis of the density", "program": "our DFT code", "known_error": "In our tests on over 100 crystals, our DFT code's and VASP's mean charges of an element differed by 0.01 e in the median, and by about 0.3 e at most, in perchlorates, where our DFT code's match a calculation with all the electrons."}, "notes": ["Sites are numbered by element in the order of the structure's list, and are given only where an element's atoms differ by 0.05 e or more.", "A Bader charge is not an oxidation state: in a salt it's usually smaller, and in an alloy it also counts how the atoms share the space.", "Our own script averages the atoms' charges, and gives any maximum of the density on a bond between two like atoms of a non-metal or metalloid to those atoms."], "caution": "The crystal's structure or ground state is in some doubt; see the notes after the results.", "values": {"mean_charges_e": {"C": 0.12, "H": 0.07, "O": -0.49, "N": 0.36, "F": -0.68}, "charges_of_unlike_sites_e": {"C1": 0.02, "C2": 0.22, "C3": -0.02, "C4": 0.02, "C5": 0.02, "C6": 1.85, "C7": -0.02, "C8": -0.04, "C9": 0.0, "C10": -0.01, "C11": -0.04, "C12": -0.06, "C13": -0.04, "C14": -0.04, "C15": 0.0, "C16": -0.03, "H1": 0.15, "H2": 0.03, "H3": 0.01, "H4": 0.07, "H5": 0.05, "H6": 0.04, "H7": 0.05, "H8": 0.06, "H9": 0.04, "H10": 0.07, "H11": 0.09, "H12": 0.14}, "mean_basin_volumes_Å3": {"C": 10.2, "H": 6.4, "O": 16.8, "N": 7.4, "F": 15.3}}, "structure": {"cell": {"a": 8.062, "b": 9.347, "c": 10.364, "alpha": 76.48, "beta": 76.58, "gamma": 63.43}, "sites": [["C", "2i", 0.042, 0.2236, 0.4693], ["C", "2i", 0.0486, 0.159, 0.3591], ["C", "2i", 0.207, 0.31, 0.9911], ["C", "2i", 0.2078, 0.1099, 0.2614], ["C", "2i", 0.1992, 0.238, 0.4849], ["C", "2i", 0.1964, 0.3083, 0.6017], ["C", "2i", 0.2316, 0.1389, 0.0177], ["C", "2i", 0.2197, 0.8196, 0.0518], ["C", "2i", 0.2253, 0.0464, 0.1377], ["C", "2i", 0.2612, 0.875, 0.1497], ["C", "2i", 0.269, 0.6562, 0.0578], ["C", "2i", 0.3471, 0.7622, 0.2556], ["C", "2i", 0.3592, 0.5444, 0.1618], ["C", "2i", 0.3965, 0.5981, 0.2614], ["C", "2i", 0.3629, 0.1275, 0.2815], ["C", "2i", 0.3611, 0.1889, 0.3914], ["H", "2i", 0.0859, 0.7367, 0.4602], ["H", "2i", 0.1071, 0.3811, 0.9203], ["H", "2i", 0.1581, 0.3662, 0.0818], ["H", "2i", 0.1481, 0.9046, 0.9708], ["H", "2i", 0.2577, 0.0838, 0.9296], ["H", "2i", 0.2372, 0.6157, 0.9803], ["H", "2i", 0.3394, 0.3182, 0.9431], ["H", "2i", 0.3802, 0.8019, 0.3327], ["H", "2i", 0.3995, 0.4166, 0.1648], ["H", "2i", 0.4661, 0.5125, 0.3432], ["H", "2i", 0.4876, 0.0927, 0.2073], ["H", "2i", 0.4845, 0.201, 0.4026], ["O", "2i", 0.1217, 0.9237, 0.7354], ["O", "2i", 0.2687, 0.7705, 0.581], ["N", "2i", 0.1255, 0.8459, 0.6539], ["F", "2i", 0.0217, 0.3947, 0.6582], ["F", "2i", 0.2834, 0.1922, 0.6991], ["F", "2i", 0.2861, 0.4068, 0.5656]], "relaxed_in": "r²SCAN+rVV10", "starting_structure": "a measured one from the Crystallography Open Database"}, "ground_state": {"method": "r²SCAN+rVV10", "program": "our DFT code", "energy_above_hull_meV_per_atom": 362, "magnetic_order": "none"}, "notes_on_the_results": {"notes": ["The basins leave out 3% of the cell, where the density is under 0.001 electrons per bohr³.", "The remaining notes are on the crystal's structure and ground state.", "Its volume ends 7% smaller than in the measured structure from which it began. The calculation leaves out thermal and zero-point expansion.", "In our tests on crystals of molecules, so narrow a gap in r²SCAN+rVV10 was typically 25 to 40% narrower than HSE06's, which may itself be too narrow."]}, "run_times": {"this_property": ["Our DFT code, r²SCAN+rVV10 single point with Bader charges (68 atoms, 60 k-points): 50 s on 16 vCPUs (Intel Xeon)."]}}